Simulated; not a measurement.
{"film": "amorphous In–Si oxide (In:Si = 14:1)", "defect": "an oxygen vacancy", "series": "Oxygen vacancies in amorphous In–Si oxide (In:Si = 14:1), from site to site", "method": "Plane-wave PAW DFT in our DFT code, at the one k-point (¼, ¼, ¼) and at the film's own fixed lattice. r²SCAN found the structures, with the middle of a smooth cutoff at 330 eV in the searches and then at 540 eV. HSE06, DD-PBE0 and HISS are single points at those structures, at 510 eV. DD-PBE0 has 1/ε∞ = 0.252 of exact exchange, by the film's calculated ε∞, and HISS is a double range-separated hybrid. An even number of electrons was relaxed without spin, and then tested for a lower magnetic state in r²SCAN, but in the hybrids only at saddles with a narrow gap. \"HSE06, relaxed\" is no single point, but has each structure converged again in HSE06. At each charge DFT relaxed starting structures about the site, and for a full shell that stayed there a learned potential proposed more. The lowest form at the site was taken, which needn't be the lowest in the cell. Where hops were searched, it then settled, step by step, into any lower minimum that it reaches with its electrons kept, either over less than 0.2 eV or, if that minimum is no hop away, by a way no higher than its lowest hop. Values are for the settled form unless they say otherwise. A vacancy lies at that O site of the perfect film which is left over when all O are matched to those by the least movement, so it can move while trapped electrons stay on some of the same metals. An ionised one often settles at another site, and its main level then includes that move. Annealing, which wasn't done, would let an ionised one find lower sites and the glass close up further about it, and so raise its levels. Where no other start held two electrons, some moved metals or an O by 1 to 3 Å to make room for them, and how fast such a form arises is unknown. A formation energy has the Fermi level at the conduction edge, counts O from ½O₂ and H from ½H₂ at rest, and has Kumagai and Oba's correction for a charge's images. A level (q/q′) is the Fermi level at which those charges tie. Levels are counted from the same method's conduction edge in the perfect cell, with its atoms at rest, so a negative one is in the gap and a positive one in the band. That edge is at Γ, from a 2×2×2 mesh. Electrons that spread over more than a quarter of the atoms are the band's, and give no value. Atoms' shares and charges, lengths and harmonic wavenumbers are r²SCAN's. A free energy adds the ideal gas and three modes for each atom that comes or goes, and no other change in the film's vibrations or edges. To see whether the glass itself had relaxed, each full shell's form was undone, with any missing O put back in the best of up to 25 holes. A form one hop away wasn't, and may include such a gain. It's the end of one of the lowest few hops, and others may end lower. A metal counts as bonded to O and to H within 2.65 and 2.45 Å for In and 2.15 and 1.95 Å for Si. A bond to O is broken or made if it passes that by 0.15 Å on both sides. Coordinates are in Å from the O, the vacant site, the H or the middle of two H.", "film's_making": "The film is modelled by 6 cubic and periodic cells of 152 atoms, with no surface and no hydrogen of their own. They're fully oxidised (In at +3, Si at +4), so no cation dopes them, and they have no carriers. A learned potential cooled each from a melt, at 30 K/ps from 1,900 to 700 K, at no pressure. Its cations began mixed at random, and cells so small can't show whether they would separate. 1 more of this film's cells was dropped for beginning to crystallise. r²SCAN relaxed the cells to zero pressure, though a cube keeps a shear stress, mostly of 1 to 2 GPa, and aged them: it put a vacancy (neutral, and +2) or a proton at each O, or a hydride beside each metal atom, relaxed, undid that and relaxed again, and kept forms that were over 0.04 eV lower with no O–O or metal–metal bond. A wider search can still find lower ones. A sputtered or ALD film isn't made so, and its structure may differ.", "known_errors": "A random sample of defects was repeated, across some tens of amorphous oxides of In or Sn with various other cations. At the same structures, 34 r²SCAN levels differed in VASP by 0.03 eV, and 70 formation energies by 0.05 (root mean squares; 2 and 4% of the gap). From each method's conduction edge, 136 levels lay on average 0.53 eV higher in r²SCAN than in the RPA with G₀W₀'s edge, and 0.38 higher in HSE06 (20 and 14% of G₀W₀'s gap). DD-PBE0's and HISS's differed from the RPA's by 2 and 4% of it (root mean squares), though their gaps are 19 and 23% wider. None of those was a one-electron level, or that of a hydroxyl's own search. The following tests are of the same methods in amorphous In–Ga–Zn oxides, and not in this film. At 34 sites r²SCAN's search was repeated with twice the effort and another seed. Of their 60 forms, 49 kept their energy within 0.05 eV. Seven came out lower, by up to 0.4 eV (about 30% of r²SCAN's gap), and four higher, by up to 0.75. Forms in five compositions were relaxed again in cells eight times as large, in r²SCAN at the lower cutoff and with no new search. Some bare vacancies then gave their electrons to the band, and fell by 0.4 to 1.5 eV (30% of r²SCAN's gap or more), so the small cell can hold forms that a film wouldn't. They were all three neutral ones whose filled level lay within 0.3 eV of the conduction edge, three of 13 from there to 0.7, and seven of nine at +1 within 0.6, but none of 13 deeper forms. With electrons kept at the defect, 39 levels moved by 0.05 eV (root mean square; 4% of that gap), and 81 formation energies by 0.06, but 20 others, in which more than five atoms move over 0.5 Å, by 0.18 (15%). Where the ionised vacancy barely stays at its site, how far it settles depends on the search. ", "lab_check": "Nothing that this method gives for defects in this film has been checked against measurements. Against six measured amorphous oxides with Sn or Mg, HSE06's gaps were on average 31% too narrow, and HISS's and DD-PBE0's 12 and 15% off (root mean squares). What follows is of the same method in oxides of In, Ga and Zn alone. We found no measured thermodynamic level or formation energy of this defect in an amorphous film, so those and their trends with composition are unchecked. In crystalline ZnO, each method makes the vacancy deep, with no stable +1 charge, as is observed. Its filled level's depth there was 32% (1.0 eV) less than its absorption peak's energy in HSE06, which misses our bar of 0.8 eV, and 9 to 11% less in DD-PBE0 and HISS. With no bar set, 53 neutral vacancies' filled levels in amorphous InGaZnO₄ were compared with the mean optical depths of states in two sorts of transistor, which were put down to vacancies only by comparison with DFT. On average HSE06's were 17 and 31% too shallow, DD-PBE0's 36 and 13% too deep, and HISS's within 15%. HSE06's gap of amorphous InGaZnO₄ is 21% under measured ones, and DD-PBE0's and HISS's are 8 to 9% over.", "cell": {"atoms": "In56 Si4 O92", "side_Å": 12.6, "film's_density_g/cm³": 6.66}, "site": "cell 2, site 110 (In2Si), an O that was chosen at random, apart from its cell's others", "that_O_in_the_perfect_film": {"its_metals_(and_how_many_O_each_has)": "Si at 1.65 Å (4 O), In at 2.15 Å (5 O), In at 2.28 Å (6 O)", "Bader_charge_e": -1.52, "electron's_potential_energy_over_the_mean_at_O_eV": -0.6, "atoms_within_3.5_Å_xyz": "O 0.00 0.00 0.00; Si 0.32 -0.33 -1.59; In 1.85 -0.05 1.09; In -0.41 2.12 0.71; O -1.09 -0.83 -2.19; O 0.90 1.00 -2.34; O 1.57 -1.39 -1.71; O 1.68 2.00 0.75; In -2.15 -1.74 -0.60; O -0.54 1.15 2.75; O -2.49 1.60 0.98; O -0.51 -3.19 -0.10; O 2.36 -2.08 1.13; In -2.40 0.07 2.51; O 0.22 3.32 -1.01"}, "cell's_gap_eV": {"r²SCAN": 1.2, "HSE06": 2.15, "DD-PBE0": 2.86, "HISS": 3.07, "HSE06, relaxed": 2.23}, "calculated_static_permittivity_in_the_correction": 15.2, "charges": [{"charge": "+2", "starting_structures": "23, of which 23 went to another place or bonding", "has_settled_at_another_O_site": {"its_metals_(and_how_many_O_each_has)": "In at 2.21 Å (6 O), In at 2.22 Å (5 O), In at 2.22 Å (5 O), In at 2.25 Å (5 O)", "Bader_charge_e": -1.29, "electron's_potential_energy_over_the_mean_at_O_eV": 0.41}, "from_the_chosen_site_Å": 3.23, "film's_change": {"furthest_move": "O by 3.20 Å", "move_over_0.5_Å": "5 O and 3 In", "bonds_broken": "6 In–O", "bonds_made": "5 In–O and 1 Si–O"}, "atoms_within_3.5_Å_xyz": "O -1.86 -0.42 -0.71; In 2.19 -0.32 -0.34; In -0.68 -1.78 -1.56; O 1.44 -1.85 0.85; O 1.34 -1.40 -1.96; O 0.55 0.56 2.78; In -2.24 1.58 -0.93; In 0.06 -1.45 2.51; O 1.97 1.54 -1.48; Si 0.79 2.69 -1.39; O -0.63 2.34 -2.03; O 0.54 3.11 0.18; O 2.92 1.09 1.25; O -1.71 -2.34 1.92; O -2.72 1.91 1.08", "formation_energy_eV": {"r²SCAN": 1.1, "HSE06": 1.0, "DD-PBE0": 1.64, "HISS": 1.87, "HSE06, relaxed": 1.04}, "of_which_the_images'_correction_in_r²SCAN_eV": 0.3}, {"charge": "+1", "starting_structures": "2, of which 1 gave electrons to the conduction band", "trapped_electrons": {"of_the_highest_filled_level": "Si with 3 O has 22% (and gains 0.54 e), In with 5 O has 14% (and gains 0.25 e)", "closest_of_those_metals": "Si–In at 2.97 Å, against 3.10 in the perfect film"}, "film's_change": {"furthest_move": "O by 0.61 Å", "move_over_0.5_Å": "1 O", "bonds_made": "1 In–O"}, "trapped_electrons'_Kohn–Sham_level_eV": {"r²SCAN": -0.53, "HSE06": -1.08, "DD-PBE0": -1.76, "HISS": -1.78, "HSE06, relaxed": -1.1}, "formation_energy_eV": {"r²SCAN": 4.85, "HSE06": 4.9, "DD-PBE0": 5.23, "HISS": 5.76, "HSE06, relaxed": 4.94}, "of_which_the_images'_correction_in_r²SCAN_eV": 0.1}, {"charge": "0", "starting_structures": "29, of which 6 gave electrons to the conduction band", "trapped_electrons": {"of_the_highest_filled_level": "Si with 3 O has 19% (and gains 0.83 e), In with 4 O has 16% (and gains 0.48 e)", "closest_of_those_metals": "Si–In at 2.67 Å, against 3.10 in the perfect film"}, "film's_change": {"furthest_move": "O by 0.39 Å"}, "atoms_within_3.5_Å_xyz": "Si 0.52 -0.38 -1.44; In 1.61 -0.12 0.98; O -1.00 -0.69 -1.84; In -0.39 2.23 0.75; O 1.04 0.94 -2.28; O 1.67 2.02 0.77; O 1.64 -1.52 -1.82; O -0.49 1.02 2.66; In -2.20 -1.80 -0.57; O -2.44 1.61 0.95; O -0.51 -3.21 -0.10; O 2.34 -2.13 1.10; O 0.22 3.31 -1.02; In -2.43 0.08 2.51", "trapped_electrons'_Kohn–Sham_level_eV": {"r²SCAN": -0.4, "HSE06": -0.96, "DD-PBE0": -1.63, "HISS": -1.55, "HSE06, relaxed": -1.03}, "formation_energy_eV": {"r²SCAN": 4.83, "HSE06": 4.65, "DD-PBE0": 4.67, "HISS": 5.14, "HSE06, relaxed": 4.65}, "a_lower_form_one_hop_away": {"hop": "the vacancy moves", "barrier_in_r²SCAN_eV": 0.96, "formation_energy_eV": {"r²SCAN": 2.77, "HSE06": 2.58, "DD-PBE0": 2.59, "HISS": 2.99, "HSE06, relaxed": 2.55}}}], "level_(+2/0)_from_the_conduction_edge_eV": {"r²SCAN": 1.87, "HSE06": 1.82, "DD-PBE0": 1.52, "HISS": 1.64, "HSE06, relaxed": 1.81}, "that_level_with_the_lower_forms_one_hop_away_eV": {"r²SCAN": 0.83, "HSE06": 0.79, "DD-PBE0": 0.48, "HISS": 0.56, "HSE06, relaxed": 0.76}, "stable_charge_at_the_conduction_edge,_before_any_hop": {"r²SCAN": "+2", "HSE06": "+2", "DD-PBE0": "+2", "HISS": "+2", "HSE06, relaxed": "+2"}, "those_methods_agree_on_it": true, "levels_with_every_charge_at_the_chosen_site_eV": {"(+1/0)": {"r²SCAN": -0.02, "HSE06": -0.25, "DD-PBE0": -0.56, "HISS": -0.61, "HSE06, relaxed": -0.29}}, "notes": ["At charge +1, in r²SCAN, the highest filled level lies over the conduction edge or within 0.6 eV of it, so in a larger cell the band may take its electrons.", "At charge +1, the program warns of unconfirmed_state in HSE06, DD-PBE0, HISS and relaxed HSE06."], "note_on_the_runs": "A run of rough relaxations has up to four, with the time of all and the steps of the longest.", "run_times": ["rough r²SCAN relaxations of a search, in our DFT code, 26 runs (151 to 152 atoms): 65 to 2,440 s each on 4 vCPUs (AMD EPYC, Intel Xeon).", "relaxations with a learned potential, and not DFT (151 atoms): 14 s on one shared H100.", "r²SCAN relaxation and single point, in our DFT code, 4 runs (151 to 152 atoms): 169 to 991 s each on 8 vCPUs (AMD EPYC, Intel Xeon).", "single points in HSE06, DD-PBE0, HISS, with the search for lower states, in our DFT code, 2 runs (151 atoms): 46 to 169 s each on one H100.", "HSE06 relaxation and single point, in our DFT code, 2 runs (151 atoms): 26 to 61 s each on one H100.", "single points in HSE06, DD-PBE0, HISS, with the search for lower states, in our DFT code, 2 runs (151 to 152 atoms): 746 to 2,373 s each on 16 vCPUs (AMD EPYC, Intel Xeon).", "HSE06 relaxation and single point, in our DFT code, 2 runs (151 to 152 atoms): 635 to 846 s each on 16 vCPUs (Intel Xeon).", "the molecule O₂ in each method, in our DFT code (2 atoms): 72 s on one H200.", "r²SCAN force constants by finite differences, in our DFT code (152 atoms): 234 s on 8 vCPUs (AMD EPYC).", "single points in r²SCAN, HSE06, DD-PBE0, HISS, with the search for lower states, in our DFT code (152 atoms): 1,918 s on 32 vCPUs (AMD EPYC).", "single points in HSE06, with the search for lower states, in our DFT code (152 atoms): 38 s on one H100."]}